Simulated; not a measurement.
{"formula": "AgMg2WO6", "space_group": "P1", "property": "electronic permittivity and Born charges", "method": {"name": "HSE06 perturbation theory, with the ions held, on the structure from r²SCAN, in its magnetic order", "program": "dft", "known_error": "In our tests of HSE06 on 15 magnetic insulators, beside four in which it gave no value or didn't finish, the electronic permittivity was typically 6% from the measured one, and no crystal's mean error was much over 10%, except in two compounds of Eu, whose values were 20 and 51% too high, but no tested crystal had a moment on a 4d or 5d metal."}, "notes": ["The indices and the reflectance, at normal incidence, hold well below the gap and above the vibrations, and the polarisability is by Clausius and Mossotti's relation. A single permittivity is a mean over directions, and the single index and the reflectance follow from the mean electronic permittivity. The principal indices are listed lowest first, and the birefringence is their spread.", "Tensors have x along a and y in the plane of a and b, and a Born tensor is that of the atom at its site's listed position, with a row for each direction of the field. An element's sites are numbered in the structure's order.", "The structure's stability wasn't tested in HSE06.", "The values leave out spin–orbit coupling.", "The remaining notes are on the crystal's structure and ground state.", "r²SCAN can choose the wrong magnetic order, or give one to a crystal that really has none."], "caution": "Some of these results are doubtful; see the notes after them.", "structure": {"cell": {"a": 5.146, "b": 5.293, "c": 5.548, "alpha": 62.98, "beta": 89.65, "gamma": 61.29}, "sites": [["Ag", "1a", 0, 0, 0], ["Mg", "1a", 0.28, 0.4323, 0.8562], ["Mg", "1a", 0.782, 0.4368, 0.3603], ["W", "1a", 0.4881, 0.0266, 0.4669], ["O", "1a", 0.0888, 0.2411, 0.1747], ["O", "1a", 0.2143, 0.2119, 0.6518], ["O", "1a", 0.4325, 0.4494, 0.1929], ["O", "1a", 0.5269, 0.6122, 0.6206], ["O", "1a", 0.664, 0.9146, 0.1799], ["O", "1a", 0.8561, 0.905, 0.6653]], "relaxed_in": "r²SCAN", "starting_structure": "a calculated one from the Materials Project"}, "values": {"electronic_permittivity": 5.69, "refractive_index": 2.39, "principal_refractive_indices": [2.047, 2.411, 2.661], "birefringence": 0.615, "reflectance_below_the_gap": 0.168, "electronic_polarisability_Å3_per_formula_unit": 16.6, "electronic_permittivity_tensor": [[6.9, 0.65, -0.16], [0.65, 4.82, 0.71], [-0.16, 0.71, 5.37]], "born_charges_e": [{"site": "Ag", "mean": 2.49, "tensor": [[3.02, 0.78, -0.13], [-0.03, 1.91, 0.39], [-0.19, 0.19, 2.55]]}, {"site": "Mg1", "mean": 2.31, "tensor": [[2.44, -0.64, -0.2], [0.45, 2.03, -0.39], [0.12, -0.05, 2.45]]}, {"site": "Mg2", "mean": 2.16, "tensor": [[2.09, 0.94, 0.13], [-0.21, 2.66, 0.29], [-0.15, -0.07, 1.72]]}, {"site": "W", "mean": 7.79, "tensor": [[9.08, -2.88, -0.21], [1.61, 6.67, 1.1], [0.31, 0.83, 7.64]]}, {"site": "O1", "mean": -2.27, "tensor": [[-3.22, 0.28, -1.67], [-0.28, -1.35, -0.65], [-0.71, -0.1, -2.25]]}, {"site": "O2", "mean": -2.62, "tensor": [[-2.61, 1.27, 0.53], [1.02, -2.63, -1.19], [1.22, -1.47, -2.61]]}, {"site": "O3", "mean": -2.55, "tensor": [[-2.52, -0.34, 0.32], [-0.96, -2.57, 0.91], [0.22, 0.78, -2.57]]}, {"site": "O4", "mean": -2.37, "tensor": [[-2.15, -0.55, 0.71], [-0.97, -3.03, 0.64], [0.6, 0.93, -1.93]]}, {"site": "O5", "mean": -2.42, "tensor": [[-2.76, 1.27, 1.74], [0.03, -2.13, -0.67], [0.53, -0.66, -2.37]]}, {"site": "O6", "mean": -2.52, "tensor": [[-3.38, -0.12, -1.21], [-0.65, -1.57, -0.42], [-1.95, -0.39, -2.63]]}]}, "ground_state": {"method": "r²SCAN", "program": "dft", "energy_above_hull_meV_per_atom": 96, "magnetic_order": "ferromagnetic"}, "notes_on_the_results": {"notes": ["Where the gap without exact exchange is narrow or closed, as it is here, HSE06's electronic permittivity can be far off.", "The remaining notes are on the crystal's structure and ground state.", "Learned potentials relaxed some other structures of this formula and put them higher, and DFT didn't calculate them, so one may still be lower.", "Without a U, the gap in r²SCAN of a compound with moments on an open d shell can be several times too narrow."]}, "run_times": {"this_property": ["HSE06 single point (10 atoms, 80 k-points, spin-polarised): 59 s on 16 vCPUs (Intel Xeon).", "HSE06 DFPT permittivity and Born charges with their ground state (10 atoms, 80 k-points, further k-points of its own for the field's response, spin-polarised): 4.8 min on 32 vCPUs (Intel Xeon).", "Together these used 2.8 vCPU-hours."]}}